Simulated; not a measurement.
{"formula": "Cs2MnF5", "space_group": "P4/mmm", "property": "orbital make-up of the electronic states", "method": {"name": "r²SCAN+U (U = 1.7 eV on Mn), with Löwdin's projections of the states", "program": "our DFT code", "known_error": "In our tests on eleven compounds of Cr to Ni, VASP's U, which acts on other orbitals than our DFT code's, gave the d states 1 to 9 points more of the valence edge, in one made the lowest empty state another band's, and moved the d states' centre up by up to 0.4 eV and the anion's p down by up to 0.6 in the five where those were compared, while another choice of orbitals often changes a share by 10 to 60% of itself."}, "notes": ["Our DFT code projects the states on free atoms' orbitals, made orthogonal by Löwdin's method, and our own script averages over energy, so counts and shares are approximate.", "A shell's centre is the mean energy of the middle 80% of its filled states, over all its element's atoms, and its marks are the means around their 10% and 90% points. Its count includes its share of the bonds, so a formally empty shell has one too.", "What a shell has below the lowest energy that is counted, as in the 2s bands of N, O and F, is left out, so its count can be short.", "Energies are from the valence-band top, and states are counted down to −12 eV, or −17 for Cs 5p. A shell may have gaps between its marks, so its centre is a mean and needn't be a level. Weight in a distant band can pull a mark far out, and the centre too.", "The U lowers the filled states of the shell that it acts on and raises the empty ones, so these figures depend on its size.", "The shares of the highest filled and the lowest empty state are means over any states that are degenerate with them. Those within 0.3 eV can differ, since a flatter band nearby can outweigh that state.", "The rest of the states lies in shells that aren't named, such as most elements' outer s, or in no orbital, as between the atoms. Most metals' empty p shells aren't projected on, so their neighbours' counts and shares take in part of that weight.", "The empty d shell of Cs isn't projected on, so the other atoms' shares take in part of that weight.", "These states are calculated without spin–orbit coupling, which would split Cs 5p.", "The remaining notes are on the crystal's structure and ground state.", "In our tests on five chlorides and bromides, the gap in r²SCAN with a U was up to 1.5 eV too narrow. We have tested no fluoride, whose gap may be several eV too narrow.", "r²SCAN+U can choose the wrong magnetic order, or give one to a crystal that really has none."], "caution": "The crystal's structure or ground state is in some doubt; see the notes after the results.", "structure": {"cell": {"a": 6.382, "c": 4.268}, "sites": [["Cs", "2e", 0, 0.5, 0.5], ["Mn", "1a", 0, 0, 0], ["F", "1b", 0, 0, 0.5], ["F", "4j", 0.2068, 0.2068, 0]], "relaxed_in": "r²SCAN+U (U = 1.7 eV on Mn)", "starting_structure": "a calculated one from the Materials Project"}, "values": {"filled_shells": {"Cs 5p": {"electrons_per_atom": 6.0, "centre_eV": -6.51, "lower_mark_eV": -6.8, "upper_mark_eV": -5.3}, "Mn 3d": {"electrons_per_atom": 4.8, "centre_eV": -3.35, "lower_mark_eV": -5.3, "upper_mark_eV": -0.6}, "F 2p": {"electrons_per_atom": 5.7, "centre_eV": -3.25, "lower_mark_eV": -5.0, "upper_mark_eV": -2.1}}, "shares_within_0.3_eV_of_the_valence_band_top_percent": {"Mn 3d": 57, "F 2p": 39, "the rest": 4}, "shares_within_0.3_eV_of_the_conduction_band_bottom_percent": {"Mn 3d": 63, "F 2p": 33, "the rest": 4}, "shares_of_the_highest_filled_state_percent": {"Mn 3d": 54, "F 2p": 43, "the rest": 3}, "shares_of_the_lowest_empty_state_percent": {"Mn 3d": 64, "F 2p": 32, "the rest": 4}}, "ground_state": {"method": "r²SCAN+U", "program": "our DFT code", "energy_above_hull_meV_per_atom": 0, "magnetic_order": "antiferromagnetic"}, "notes_on_the_results": {"notes": ["The highest energy at which Cs 5p holds most of the states is −5.99 eV, and the next band begins 0.50 eV above that.", "The remaining notes are on the crystal's structure and ground state.", "An estimate puts this formula's other structure higher. It rests on a stored DFT result in our DFT code's r²SCAN+U+rVV10, shifted by a fit to the scale of our DFT code's r²SCAN+U. Only the shift depends on a structure that a learned potential relaxed.", "The electrons with a U may settle in several states, and this is the lowest that a search found in this cell."]}, "run_times": {"this_property": ["Our DFT code, r²SCAN+U single point with density of states (16 atoms, 4×4×4 k-mesh, 9×9×9 k-mesh for the density of states, spin-polarised): 21 s on 16 vCPUs (AMD EPYC)."]}}